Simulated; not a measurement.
{"formula": "MgC2", "space_group": "P4_2/mnm", "property": "orbital make-up of the electronic states", "method": {"name": "r²SCAN, with Löwdin's projections of the states", "program": "our DFT code", "known_error": "In our tests on 61 crystals, our DFT code and VASP agreed within 0.05 eV on a centre and 1 point on a share nine times in ten, but another choice of orbitals often changes a share by 10 to 60% of itself, and typically moves a centre by 0.1 eV, or by 0.3 for an early metal's d and 0.7 for a metal's p."}, "notes": ["Our DFT code projects the states on free atoms' orbitals, made orthogonal by Löwdin's method, and our own script averages over energy, so counts and shares are approximate.", "A shell's centre is the mean energy of the middle 80% of its filled states, over all its element's atoms, and its marks are the means around their 10% and 90% points. Its count includes its share of the bonds, so a formally empty shell has one too.", "Energies are from the valence-band top, and states are counted down to −17 eV. A shell may have gaps between its marks, so its centre is a mean and needn't be a level. Weight in a distant band can pull a mark far out, and the centre too.", "The shares of the highest filled and the lowest empty state are means over any states that are degenerate with them. Those within 0.3 eV can differ, since a flatter band nearby can outweigh that state.", "The rest of the states lies in shells that aren't named, such as most elements' outer s, or in no orbital, as between the atoms. Most metals' empty p shells aren't projected on, so their neighbours' counts and shares take in part of that weight.", "The remaining notes are on the crystal's structure and ground state.", "The gap in r²SCAN is typically 20 to 30% too narrow, by our tests."], "values": {"filled_shells": {"C 2p": {"electrons_per_atom": 3.3, "centre_eV": -2.1, "lower_mark_eV": -7.2, "upper_mark_eV": -0.4}}, "shares_within_0.3_eV_of_the_valence_band_top_percent": {"C 2p": 82, "the rest": 18}, "shares_within_0.3_eV_of_the_conduction_band_bottom_percent": {"C 2p": 89, "the rest": 11}, "shares_of_the_highest_filled_state_percent": {"C 2p": 79, "the rest": 21}, "shares_of_the_lowest_empty_state_percent": {"C 2p": 89, "the rest": 11}}, "structure": {"cell": {"a": 3.936, "c": 4.935}, "sites": [["Mg", "2a", 0, 0, 0], ["C", "4f", 0.3882, 0.3882, 0]], "relaxed_in": "r²SCAN", "starting_structure": "a calculated one from the Materials Project"}, "ground_state": {"method": "r²SCAN", "program": "our DFT code", "energy_above_hull_meV_per_atom": 310, "magnetic_order": "none"}, "run_times": {"this_property": ["Our DFT code, r²SCAN single point with density of states (6 atoms, 245 k-points, 2,156-point k-mesh for the density of states): 8 s on 4 vCPUs (AMD EPYC)."]}}